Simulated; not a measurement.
{"formula": "LaNi2", "space_group": "C2/m", "property": "plasma frequency and Fermi velocity", "method": {"name": "r²SCAN", "program": "The DFT code and BoltzTraP2 26.3.1", "known_error": "In our tests on 28 metals, its plasma frequencies missed the measured ones by 13% in the median and were mostly too high, most of all in the magnets Fe and FeSn, at 1.7 and 2.6 times the measured."}, "notes": ["BoltzTraP2 interpolated the bands from 1414 irreducible k-points. The sums over the Fermi surface are at 300 K, without spin–orbit coupling. The plasma frequency is Drude's, unscreened. All electrons are taken to have one mean free path λ, which isn't calculated. Correlations that make electrons heavier are left out."], "caution": "The crystal's structure or ground state is in some doubt; see the notes after the results.", "values": {"plasma_frequency_eV": 2.73, "rms_fermi_velocity_1e5_m_per_s": 2.55, "resistivity_times_mean_free_path_1e-16_ohm_m2": 18.7, "lowest_plasma_frequency_eV": 2.2, "highest_plasma_frequency_eV": 3.29, "resistivity_times_mean_free_path_along_best_axis_1e-16_ohm_m2": 13.1, "resistivity_times_mean_free_path_along_worst_axis_1e-16_ohm_m2": 27.8}, "structure": {"cell": {"a": 10.26, "b": 4.055, "c": 5.597, "beta": 107.45}, "sites": [["La", "4i", 0.1034, 0, 0.3012], ["Ni", "4i", 0.2169, 0, 0.8929], ["Ni", "4i", 0.3936, 0, 0.2988]], "relaxed_in": "r²SCAN", "starting_structure": "a calculated one from the Alexandria database"}, "ground_state": {"method": "r²SCAN", "program": "dft", "energy_above_hull_meV_per_atom": 38, "magnetic_order": "none"}, "notes_on_the_results": {"notes": ["The plasma frequency is 3.29 eV along b, 2.58 at 3° from the normal to the ab plane and 2.20 at 3° from a, with a root mean square of 2.73. On their own k-mesh, these sums have 0.81 states per eV and atom at the Fermi level.", "The resistivity times λ is 13.1 × 10⁻¹⁶ Ω m² along b, 20.8 at 2° from the normal to the ab plane and 27.8 at 2° from a, with a harmonic mean of 18.7.", "The remaining notes are on the crystal's structure and ground state.", "Another structure of this formula, one from the Materials Project in space group Fd-3m, lies 14 meV per atom below the crystal."]}, "run_times": {"this_property": ["r²SCAN single point with band energies (6 atoms, 392 k-points, bands at 186 k-points): 34 s on 4 vCPUs (Intel Xeon).", "r²SCAN single point with band energies, 4 runs (6 atoms, 392 k-points): from 11 s (bands at 320 k-points) to 21 s (bands at 1,414 k-points) on 16 vCPUs (Intel Xeon), summing to 58 s.", "BoltzTraP2, band interpolation and Boltzmann transport, 3 runs (6 atoms, 5 bands): from 3 s (186 irreducible k-points) to 14 s (1,414 irreducible k-points) on 4 vCPUs (AMD EPYC), summing to 22 s.", "Together these used 19 vCPU-minutes."]}}